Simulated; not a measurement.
{"title": "Diffusion of Ga through ScAl, by Al vacancies", "series": ["Ga in intermetallic compounds, on a host atom's site", "Guests in ScAl, on the Al site"], "method": "Plane-wave PAW DFT in our DFT code, in a neutral periodic cell of the ideal crystal, of fixed size, at 0 K, with no zero-point energy or spin–orbit coupling. The learned potential PET-OMat-S 1.0 proposed starting structures, and gives none of the values. r²SCAN relaxed them with quicker settings: a 2×2×2 k-mesh, a smearing of 0.2 eV, coarser grids, larger cores for a host's late metals, and plane waves that fade out around 390 eV. r²SCAN's energies are single points at those structures, on a 5×5×5 mesh (interpolated from a coarser one) with that cutoff at 390 eV and a search for lower electronic and magnetic states, and are extrapolated from a smearing of 0.1 eV to none. PBEsol, RPBE and optB86b-vdW gave single points on the coarse mesh, with spin only where r²SCAN has moments and with those structures stretched to each one's own lattice, and take r²SCAN's correction for the mesh.", "search": "The potential found 7 forms and tried 36 paths between them. r²SCAN then made 8 relaxations, screened the saddles that could matter by single points, and made 2 climbing-image elastic bands, from bent starts. No saddle's vibrations were calculated. The search allows one vacancy, within 6.1 Å of the guest, and at most one host atom on a wrong site, so it leaves out clusters of vacancies. This is diffusion through the perfect lattice, while in a real film grain boundaries are often much faster.", "definitions": "The migration barrier is the highest saddle of the lowest path found on which the guest can travel without end, over the defect's lowest form. The pair has to travel as a whole, so the vacancy must also get round the guest, or leave it and come back. A binding energy is positive where the two attract. The activation energies are the highest saddle over the lone guest on its site, with and without the cost of making the vacancy, and hold at low temperature while few guests are paired. But where a vacancy costs less than the binding energy, most guests on these sites are paired in equilibrium, so the one with equilibrium vacancies counts from the pair, and equals the migration barrier. Clusters aren't allowed for. A guest that prefers another sort of site has to pay that difference too. A removed host atom goes to a reservoir at either of two limits. Each is where the host meets that pure element (hexagonal close-packed Sc; face-centred cubic Al) or, if that comes first, where the other element's vacancies cost nothing. Each method has its own limits, which are named as in r²SCAN. These are outer bounds, which ignore antisites, the host's other compounds and any that the guest would form. A relaxation volume is by how much the defect would swell a free crystal, and directions are on the conventional cell's three axes.", "known_errors": "Against measurements, the main method's activation energies with equilibrium vacancies, taken at a pure element's chemical potential or midway between the two and not at these records' narrower limits, were 51% off on average (2.25 eV, and at worst 101% too high, for Mo in MoSi₂) for 10 cases in TiC, ZrC, NbC, NiAl, MoSi₂, TiSi₂, CoSi₂ and TiN, and 9 were too high. That misses our mark for the values. The other functionals erred alike. The cell's size and the search's limits explain a part. The rest, which wasn't tested, is probably that real samples are off stoichiometry, and diffuse by clusters of defects or along boundaries. So diffusion in a real film may be many decades faster. The barrier wasn't checked apart from the other terms. In tests, a final mesh 1.6 times as dense moved 9 barriers by 0.01 eV on average (0.4% of their size, and 0.03 eV at most), and 21 vacancies' formation energies by 0.03 eV on average (1.4% of their size, and 0.13 eV at most). Cells of twice the size moved 14 barriers by 0.09 eV on average (3.0% of their size, and 0.39 eV at most), and 12 vacancies' formation energies by 0.07 eV on average (2.3% of their size, and 0.29 eV at most). VASP in our DFT code's place moved 7 barriers by 0.01 eV on average (0.3% of their size, and 0.02 eV at most), and 4 vacancies' formation energies by 0.01 eV on average (0.3% of their size, and 0.02 eV at most). The search can miss a lower path or form. Of 53 routes that a test searched again, twice as hard and with other potentials, 4 ended with a saddle or a resting form over 0.1 eV lower, and 2 with one that much higher, by up to 23% of the barrier. Binding energies are less sure in proportion. The denser mesh moved 7 of them by 0.03 eV on average (9% of their size, and 0.06 eV at most), and the larger cells moved 10 by 0.04 eV (10%, and 0.14 eV at most).", "doubts": ["Some of these results are doubtful; see the notes after them."], "host": {"name": "ScAl", "structure": "CsCl type", "space_group": "Pm-3m (221)", "r²SCAN lattice constants, Å": [3.371, 3.371, 3.371], "r²SCAN bulk modulus, GPa": 81, "supercell": "108 sites, at least 14.3 Å from their images", "formation energy, eV per atom": {"r²SCAN": -0.49, "PBEsol": -0.47, "RPBE": -0.43, "optB86b-vdW": -0.48}, "r²SCAN mean Bader charges, e": {"Sc": 1.28, "Al": -1.28}, "r²SCAN chemical potentials, in eV from the pure elements'": {"Sc-rich": {"Sc": 0.0, "Al": -0.98}, "Al-rich": {"Sc": -0.98, "Al": 0.0}}}, "values": {"migration barrier, eV": {"r²SCAN": 2.77, "PBEsol": 2.61, "RPBE": 2.42, "optB86b-vdW": 2.49}, "vacancy's formation energy, eV": {"against pure Al": {"r²SCAN": 1.44, "PBEsol": 1.51, "RPBE": 1.24, "optB86b-vdW": 1.44}, "Sc-rich": {"r²SCAN": 0.45, "PBEsol": 0.58, "RPBE": 0.38, "optB86b-vdW": 0.49}, "Al-rich": {"r²SCAN": 1.44, "PBEsol": 1.51, "RPBE": 1.24, "optB86b-vdW": 1.44}}, "activation energy with equilibrium vacancies, eV": {"Sc-rich": {"r²SCAN": 3.11, "PBEsol": 3.09, "RPBE": 2.72, "optB86b-vdW": 2.91}, "Al-rich": {"r²SCAN": 4.1, "PBEsol": 4.03, "RPBE": 3.58, "optB86b-vdW": 3.86}}, "binding energy of the lowest pair, eV": {"r²SCAN": 0.11, "PBEsol": 0.09, "RPBE": 0.07, "optB86b-vdW": 0.08}, "activation energy at a fixed concentration of vacancies, eV": {"r²SCAN": 2.66, "PBEsol": 2.51, "RPBE": 2.34, "optB86b-vdW": 2.41}, "r²SCAN binding energy of a pair 5.84 Å apart, partly with the quicker settings, eV": -0.01, "the path's highest hop that moves the guest": {"in which": "the guest moves 3.25 Å", "its top over the lowest pair, eV": {"r²SCAN": 2.4, "PBEsol": 2.32, "RPBE": 2.06, "optB86b-vdW": 2.19}}, "directions": "That barrier is for travel in all three dimensions.", "agreement": "r²SCAN, PBEsol, RPBE and optB86b-vdW put the migration barrier from 2.42 to 2.77 eV, a spread of 13% of r²SCAN's value."}, "rates": {"about": "Each is log₁₀ of a rate in s⁻¹, as ν exp(−E/kT) with that functional's energy. ν is 6.5 THz, the frequency in a sine-shaped well of the limiting hop's r²SCAN height, length and mass. That leaves out the entropy and the number of equivalent hops, which can add two or more decades, and an error of 0.1 eV is 0.75 decades at 400 °C.", "one pair's passages over the highest saddle": {"100 °C": {"r²SCAN": -24.6, "PBEsol": -22.4, "RPBE": -19.8, "optB86b-vdW": -20.9}, "400 °C": {"r²SCAN": -7.9, "PBEsol": -6.7, "RPBE": -5.3, "optB86b-vdW": -5.9}, "800 °C": {"r²SCAN": -0.2, "PBEsol": 0.6, "RPBE": 1.5, "optB86b-vdW": 1.1}}}, "the lowest form, in r²SCAN": {"form": "The guest is on a site of Al, 0.06 Å from its centre. Empty site: Al (3.3 Å from the guest).", "guest's nearest atoms' distances, Å": {"Sc": [2.84, 2.84, 2.84, 2.84, 2.91, 2.91, 2.91, 2.91], "Al": [3.39, 3.39, 3.39, 3.39, 3.47]}, "guest's Bader charge, e": -1.7, "guest's Bader volume, Å³": 28.0, "guest's moment, μB": 0.0, "relaxation volume, Å³": -4.7, "atoms around the guest (x y z from it, Å)": "Sc -1.62 -1.67 1.62; Sc -1.62 -1.67 -1.62; Sc 1.62 -1.67 -1.62; Sc 1.62 -1.67 1.62; Sc -1.66 1.72 -1.66; Sc -1.66 1.72 1.66; Sc 1.66 1.72 1.66; Sc 1.66 1.72 -1.66; Al -3.39 0.04 0.00; Al 0.00 0.04 3.39; Al 0.00 0.04 -3.39; Al 3.39 0.04 0.00; Al 0.00 3.47 0.00"}, "the highest saddle, in r²SCAN": {"on a hop in which": "an atom of Al moves 3.39 Å", "that atom's nearest atoms' distances, Å": {"Sc": [2.64, 2.64, 2.65, 2.65]}, "guest's nearest atoms' distances, Å": {"Sc": [2.87, 2.87, 2.88, 2.88, 2.89, 2.89, 2.92, 2.92], "Al": [3.27, 3.35, 3.45, 3.47, 3.47]}, "guest's Bader charge, e": -1.61, "guest's Bader volume, Å³": 27.2, "guest's moment, μB": 0.0, "relaxation volume, Å³": 7.2, "atoms around the guest (x y z from it, Å)": "Sc -1.60 -1.53 -1.82; Sc -1.60 -1.53 1.83; Sc 1.62 -1.76 1.61; Sc 1.62 -1.76 -1.61; Sc -1.58 1.67 -1.74; Sc -1.58 1.67 1.74; Sc 1.78 1.64 -1.63; Sc 1.78 1.64 1.64; Al -3.27 0.04 0.00; Al 0.06 3.35 0.00; Al 3.45 -0.13 0.00; Al 0.19 0.02 -3.46; Al 0.19 0.03 3.47"}, "path": {"about": "Energies here are r²SCAN's with the quicker settings, over form A, which is the lowest with the final ones. These hops can be repeated without end, and each round advances the guest by 1.95 Å along [1 1 1] on average.", "forms": {"A": {"energy, eV": 0.0, "form": "The guest is on a site of Al, 0.06 Å from its centre. Empty site: Al (3.3 Å from the guest)."}, "B": {"energy, eV": 0.11, "form": "The guest is on a site of Al, 0.04 Å from its centre. Empty site: Al (4.7 Å from the guest)."}}, "hops": [{"from": "A", "to": "B", "in which": "an atom of Al moves 3.39 Å", "top, eV": 2.74}, {"from": "B", "to": "A", "in which": "an atom of Al moves 3.39 Å", "top, eV": 2.74}, {"from": "A", "to": "A", "in which": "the guest moves 3.25 Å", "top, eV": 2.39}]}, "notes_on_the_results": {"doubts": ["With the highest saddle the whole cell distorts (its far half by 0.10 Å), so that energy may depend much on the cell's size.", "A host atom's hop limits the path, and atoms can take wrong sites well under its top. Cycles with two host atoms on wrong sites weren't tried, so the barrier is an upper bound."]}, "run_times": ["r²SCAN relaxation of the perfect supercell, in our DFT code (108 atoms): 83 s on 16 vCPUs (AMD EPYC).", "r²SCAN single points at the full cutoff, on the fine mesh with a search for lower electronic states, and on the coarse mesh, in our DFT code, 6 runs (107 to 108 atoms): 26 to 41 s each on one H100.", "single points in PBEsol, RPBE, optB86b-vdW, in our DFT code, 4 runs (107 to 108 atoms): 10 to 16 s each on one H100.", "relaxations of a reference crystal or molecule in each functional, in our DFT code, 8 runs (1 to 8 atoms): 5 to 217 s each on 8 vCPUs (AMD EPYC, Intel Xeon).", "a search for forms and paths with the learned potential PET-OMat-S 1.0, which only proposes structures (107 atoms): 274 s on 8 vCPUs (Intel Xeon).", "a stretch of the search for the lowest path, which is many r²SCAN relaxations and elastic bands, in our DFT code (107 atoms): 50 s on one H100.", "a search for single sites' forms with the learned potential PET-OMat-S 1.0, which only proposes structures, 2 runs (107 to 108 atoms): 45 to 127 s each on 4 vCPUs (AMD EPYC, Intel Xeon).", "r²SCAN relaxations of one site, in our DFT code, 2 runs (107 to 108 atoms): 96 to 117 s each on 8 vCPUs (AMD EPYC, AMD EPYC 9755)."]}